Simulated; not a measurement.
{"formula": "Cr(NH3)F3", "space_group": "Aem2", "property": "refractive index and optical absorption", "method": {"name": "r²SCAN+U+rVV10 by independent particles, moved to HSE06's gap, without excitons, local fields, phonons or spin–orbit coupling", "program": "dft", "known_error": "We have no test on magnets, and in our tests on 54 other crystals with direct gaps over 1.2 eV, it missed the refractive index measured below the gap by 3% on average."}, "notes": ["In a magnet one shift for all transitions is crude, and those within an ion's own shell, which colour many such crystals, are missing. Local fields would lower the index and the absorption most for light polarised perpendicular to its layers. In our tests on four layered semiconductors, that index less the one within the layers was 0.2 to 0.6 too high, so a large birefringence may be half the real one, and a small one many times too small or of the wrong sign.", "The onsets share the error of HSE06's gap. In our tests on 44 magnetic insulators of 3d metals, HSE06 missed the measured gap, mostly an edge of absorption, by 0.7 eV on average, and was usually too wide.", "Coordinates of k are in the reciprocal axes of the conventional cell.", "The remaining notes are on the crystal's structure and ground state.", "In our tests on five chlorides and bromides, the gap in r²SCAN with a U was up to 1.5 eV too narrow. We have tested no fluoride, whose gap may be several eV too narrow.", "r²SCAN+U+rVV10 can choose the wrong magnetic order, or give one to a crystal that really has none."], "structure": {"cell": {"a": 5.37, "b": 5.388, "c": 9.885}, "sites": [["Cr", "4c", 0.2482, 0.25, 0], ["N", "4c", 0.3057, 0.25, 0.2042], ["H", "4c", 0.4894, 0.25, 0.2318], ["H", "8d", 0.2249, 0.0975, 0.2472], ["F", "4a", 0, 0, 0.0255], ["F", "4b", 0.5, 0, 0.477], ["F", "4c", 0.1934, 0.25, 0.8109]], "relaxed_in": "r²SCAN+U+rVV10 (U = 1 eV on Cr)", "starting_structure": "a guess, made by putting other elements into another crystal's structure, and relaxing or resizing it with learned potentials"}, "values": {"refractive_index_at_long_wavelengths": 1.56, "electronic_permittivity": 2.44, "refractive_index_at_589_nm": 1.58, "refractive_index_at_589_nm_by_polarisation": {"along a": 1.56, "along b": 1.56, "along c": 1.61}, "birefringence_at_long_wavelengths": 0.049, "birefringence_at_589_nm": 0.053, "abbe_number": 60, "onset_of_direct_absorption_at_1_per_μm_eV": 5.67, "onset_above_band_gap_eV": 0.52, "onset_of_direct_absorption_at_10_per_μm_eV": 6.89, "direct_absorption_at_589_nm_per_μm": 0, "efficiency_of_an_ideal_solar_cell_0.5_μm_thick_by_direct_absorption_percent": 0.0}, "ground_state": {"method": "r²SCAN+U+rVV10", "program": "dft", "energy_above_hull_meV_per_atom": 0, "magnetic_order": "antiferromagnetic"}, "notes_on_the_results": {"notes": ["Every transition is moved up by 1.79 eV, which makes the least direct gap 5.17 eV, as in HSE06. The band gap in HSE06 is 5.15 eV, and without phonons nothing is absorbed between the two.", "The transition across r²SCAN+U+rVV10's least direct gap, at the zone-boundary point k = (0, 0, 1), is forbidden or nearly so: its Kane energy 2|p|²/m is under 0.01 eV. The first transition at that point whose mean Kane energy is 1 eV or more lies 3.00 eV higher.", "Direct absorption that is under 1 per μm, but can still matter in a thick piece, begins at the least direct gap of 5.17 eV.", "Some polarisation reaches 1 per μm at 5.62 eV, and each has done so by 6.25 eV. But they don't all reach it at once until 6.91 eV. By axis, it is first reached at 5.64 eV along a, 5.62 eV along b and 6.24 eV along c.", "Up to 12 eV, the mean ε₂, smoothed by 0.1 eV, has peaks of 1.4 at 7.0 eV, 2.1 at 7.9 eV, 1.4 at 8.5 eV and 3.7 at 10.2 eV."]}, "run_times": {"this_property": ["HSE06 single point with band energies (16 atoms, 36 k-points, bands at 5 k-points, spin-polarised): 30 s on 16 vCPUs (AMD EPYC).", "r²SCAN+U+rVV10 single point with independent-particle optics (16 atoms, 256 k-points, 90 bands, k·p interpolation between the k-points, spin-polarised): 52 s on 16 vCPUs (AMD EPYC).", "r²SCAN+U+rVV10 single point with independent-particle optics (16 atoms, 256 k-points, 1 k-point for the optics, 33 empty bands, spin-polarised): 44 s on 16 vCPUs (AMD EPYC).", "Together these used 34 vCPU-minutes."]}}